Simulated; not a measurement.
{"formula": "CoMoSeO6", "space_group": "P2_12_12", "property": "piezoelectric response", "method": {"name": "r²SCAN+U+rVV10 (U = 2.3 eV on Co and 2.7 eV on Mo), from the Berry phases and stresses of strained cells, the Born charges and the vibrations at Γ, at 0 K", "program": "dft", "known_error": "In our tests of r²SCAN on three crystals like wurtzite, d₃₃ was 2 to 20% from the measured one, and a soft crystal's coefficients, or those whose electrons' and atoms' parts largely cancel, can be much further off; none of those tests was on a magnet."}, "notes": ["The remaining notes are on the crystal's structure and ground state.", "In our tests on oxides, the gap in r²SCAN with a U missed measured ones by 0.5 eV on average, and was about as often too wide as too narrow.", "r²SCAN+U+rVV10 can choose the wrong magnetic order, or give one to a crystal that really has none."], "structure": {"cell": {"a": 4.942, "b": 5.094, "c": 8.712}, "sites": [["Co", "2a", 0, 0, 0.0267], ["Mo", "2b", 0, 0.5, 0.6807], ["Se", "2b", 0, 0.5, 0.2333], ["O", "4c", 0.1692, 0.2853, 0.5661], ["O", "4c", 0.2075, 0.6721, 0.1095], ["O", "4c", 0.2469, 0.1921, 0.2047]], "relaxed_in": "r²SCAN+U+rVV10 (U = 2.3 eV on Co and 2.7 eV on Mo)", "starting_structure": "a calculated one from the Open Quantum Materials Database"}, "values": {"largest_longitudinal_e_C_per_m2": null, "largest_longitudinal_d_pC_per_N": null, "largest_shear_d_pC_per_N": null, "size_of_hydrostatic_d_pC_per_N": null, "largest_longitudinal_g_mV_m_per_N": null, "largest_thickness_coupling_k2_percent": null, "largest_shear_thickness_coupling_k2_percent": null, "largest_clamped_film_e31f_C_per_m2": null, "largest_harvesting_figure_GPa": null, "e_C_per_m2": null, "d_pC_per_N": null}, "ground_state": {"method": "r²SCAN+U+rVV10", "program": "dft", "energy_above_hull_meV_per_atom": 45, "magnetic_order": "antiferromagnetic"}, "notes_on_the_results": {"notes": ["No reliable coefficients were found. A vibration at Γ is imaginary, at 35i cm⁻¹, so in r²SCAN+U+rVV10 the crystal would distort, unless zero-point motion or heat holds it. The response to a strain is given only at a minimum. That vibration's kinetic energy is 52% Se and 37% O. Moving the atoms along the vibration at 35i cm⁻¹ would lower the space group to P2_1."]}, "run_times": {"this_property": ["r²SCAN+U+rVV10 finite-difference Γ-point phonons with their ground state (18 atoms, 48 k-points, spin-polarised): 17 min on 16 vCPUs (Intel Xeon).", "r²SCAN+U+rVV10 single point with Berry-phase polarisation, 28 runs (18 atoms, 75 k-points, spin-polarised): 11 to 43 s each on 16 vCPUs, summing to 11 min.", "HSE06 single point (18 atoms, 18 k-points, spin-polarised): 2.4 min on 16 vCPUs (Intel Xeon).", "HSE06 DFPT permittivity and Born charges with their ground state (18 atoms, 18 k-points, further k-points of its own for the field's response, spin-polarised): 4.2 min on 16 vCPUs (AMD EPYC).", "Together these used 9.3 vCPU-hours."]}}